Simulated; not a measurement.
{"formula": "SnTe", "space_group": "R3m", "property": "refractive index and optical absorption", "method": {"name": "r²SCAN+rVV10 by independent particles, moved to HSE06's gap, without excitons, local fields, phonons or spin–orbit coupling", "program": "dft", "known_error": "In our test on PbTe, whose gap spin–orbit coupling nearly closes, this method falsely made it a solar cell of 28% efficiency."}, "notes": ["If p, d or f levels of Te form a band edge, spin–orbit coupling mixes them, which can brighten a weak or forbidden transition, though not one that parity forbids, and can shrink the spread between polarisations.", "Coordinates of k are in the reciprocal axes of the conventional cell.", "The remaining notes are on the crystal's structure and ground state.", "The ground state's two gaps alone don't show whether spin–orbit coupling has inverted the bands.", "With spin–orbit coupling a gap in r²SCAN+rVV10 is usually too narrow, unless the bands are inverted, so it needn't be nearer the real one than the gap without."], "caution": "Some of these results are doubtful; see the notes after them.", "structure": {"cell": {"a": 4.469, "c": 11.078}, "sites": [["Sn", "3a", 0, 0, 0], ["Te", "3a", 0, 0, 0.4852]], "relaxed_in": "r²SCAN+rVV10", "starting_structure": "a calculated one from the Open Quantum Materials Database"}, "values": {"refractive_index_at_long_wavelengths": 6.56, "electronic_permittivity": 43.1, "refractive_index_at_589_nm": 3.69, "refractive_index_at_589_nm_by_polarisation": {"across c": 3.6, "along c": 3.87}, "birefringence_at_long_wavelengths": 0.127, "birefringence_at_589_nm": 0.263, "abbe_number": null, "onset_of_direct_absorption_at_1_per_μm_eV": 0.48, "onset_above_band_gap_eV": 0.14, "onset_of_direct_absorption_at_10_per_μm_eV": 0.84, "direct_absorption_at_589_nm_per_μm": 150, "efficiency_of_an_ideal_solar_cell_0.5_μm_thick_by_direct_absorption_percent": 6.6}, "measured": ["The measured electronic permittivity is 45, for the crystal whose published structure has space group Fm-3m (quoted by Sihi and Pandey, arXiv:2008.05694, 2020).", "Measured on SnTe (cubic, Fm-3m): electronic permittivity 46.3 (298 K).", "Measured on SnTe (Fm-3m): electronic permittivity 45.", "Measured on SnTe (Fm-3m): refractive index 6.5.", "Measured on SnTe (rock salt, Fm-3m): refractive index 6.5 (300 K).", "Measured on SnTe (Fm-3m): refractive index 6.5 (at 1000 nm, 298 K)."], "ground_state": {"method": "r²SCAN+rVV10", "program": "dft", "energy_above_hull_meV_per_atom": 0, "magnetic_order": "none"}, "notes_on_the_results": {"notes": ["Spin–orbit coupling takes much of HSE06's gap, so this spectrum, which lacks it, may be far from the real one.", "Every transition is moved up by 0.10 eV, which makes the least direct gap 0.34 eV, as in HSE06. That is also its band gap.", "The transition across r²SCAN+rVV10's least direct gap, at the zone-boundary point k = (0.5, 0, 0.5), is weak: its Kane energy 2|p|²/m is 0.88 eV, as a mean over polarisations (0.56 across c and 1.5 along c). The first transition at that point whose mean Kane energy is 1 eV or more lies 0.27 eV higher.", "Some polarisation reaches 1 per μm at 0.42 eV, and at 0.53 eV all of them do, a spread of 0.10 eV. By axis, it is first reached at 0.53 eV across c and 0.42 eV along c.", "Up to 7 eV, the mean ε₂, smoothed, has peaks of 73 at 1.9 eV and 5.1 at 6.3 eV.", "Light of 589 nm lies above the direct gap, so the index there is the real part of a complex one, which we haven't tested and which can change fast with the wavelength. The mean index doesn't rise from 656 nm to 486, where it is 6.54 and 2.55, so it has no Abbe number.", "Sunlight (AM1.5G) offers 68.0 mA/cm² above the band gap of 0.34 eV, of which a film 500 nm thick on a mirror, with no reflection at its front, absorbs 66.0. With only the radiative loss of a perfect absorber with that gap, a film's efficiency would be 6.6%.", "Spin–orbit coupling, which is left out, narrows the least direct gap by 0.16 eV, and may move the onsets by as much. A solar cell's efficiency could be far from this one.", "Spin–orbit coupling may invert these bands, which would make this spectrum's edge false.", "The onsets share the error of HSE06's gap. In our tests on 27 semiconductors to which it gave under 1 eV, HSE06 missed the measured gap by 0.2 eV on average.", "The remaining notes are on the crystal's structure and ground state.", "In r²SCAN+rVV10, a gap as narrow as this crystal's is often half the real one, or less."]}, "run_times": {"this_property": ["HSE06 single point with band energies, 4 runs (2 atoms, 6×6×6 k-mesh, bands at 5 k-points): 9 to 14 s each on 16 vCPUs (AMD EPYC), summing to 47 s.", "r²SCAN+rVV10 single point with independent-particle optics, 2 runs (2 atoms, 8×8×8 k-mesh): 7 s (1 k-point for the optics, 4 empty bands) and 1.7 min (12 empty bands) on 4 vCPUs (AMD EPYC).", "Together these used 20 vCPU-minutes."]}}